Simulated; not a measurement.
{"formula": "BaZn(CO3)F2", "space_group": "P6_3/m", "property": "orbital make-up of the electronic states", "method": {"name": "r²SCAN, with Löwdin's projections of the states", "program": "our DFT code", "known_error": "In our tests on 61 crystals, our DFT code and VASP agreed within 0.05 eV on a centre and 1 point on a share nine times in ten, but another choice of orbitals often changes a share by 10 to 60% of itself, and typically moves a centre by 0.1 eV, or by 0.3 for an early metal's d and 0.7 for a metal's p."}, "notes": ["Our DFT code projects the states on free atoms' orbitals, made orthogonal by Löwdin's method, and our own script averages over energy, so counts and shares are approximate.", "A shell's centre is the mean energy of the middle 80% of its filled states, over all its element's atoms, and its marks are the means around their 10% and 90% points. Its count includes its share of the bonds, so a formally empty shell has one too.", "What a shell has below the lowest energy that is counted, as in the 2s bands of N, O and F, is left out, so its count can be short.", "In our tests against measurement (in arXiv:1505.05245 and arXiv:2007.11150), r²SCAN put the d states of Zn and Cd 1.6 to 3.2 eV too high.", "Energies are from the valence-band top, and states are counted down to −12 eV, or −17 for Ba 5p and Zn 3d. A shell may have gaps between its marks, so its centre is a mean and needn't be a level. Weight in a distant band can pull a mark far out, and the centre too.", "The shares of the highest filled and the lowest empty state are means over any states that are degenerate with them. Those within 0.3 eV can differ, since a flatter band nearby can outweigh that state.", "The empty d shell of Ba is projected on for the shares, and not for the counts.", "The d shell of Ba is wide enough to take in part of the neighbours' states, so its weight in the filled states can be too high.", "These states are calculated without spin–orbit coupling, which would split Ba 5p.", "The remaining notes are on the crystal's structure and ground state.", "The gap in r²SCAN is typically 20 to 30% too narrow, by our tests."], "caution": "Some of these results are doubtful; see the notes after them.", "values": {"filled_shells": {"Ba 5p": {"electrons_per_atom": 6.0, "centre_eV": -9.96, "lower_mark_eV": -10.2, "upper_mark_eV": -8.9}, "Zn 3d": {"electrons_per_atom": 10.0, "centre_eV": -3.69, "lower_mark_eV": -4.9, "upper_mark_eV": -1.4}, "C 2p": {"electrons_per_atom": 1.4, "centre_eV": -5.94, "lower_mark_eV": -6.7, "upper_mark_eV": -4.3}, "O 2p": {"electrons_per_atom": 4.9, "centre_eV": -3.21, "lower_mark_eV": -7.3, "upper_mark_eV": -0.5}, "F 2p": {"electrons_per_atom": 5.8, "centre_eV": -2.22, "lower_mark_eV": -3.9, "upper_mark_eV": -1.1}}, "shares_within_0.3_eV_of_the_valence_band_top_percent": {"O 2p": 69, "F 2p": 15, "Zn 3d": 14, "Ba 5d": 1, "the rest": 2}, "shares_within_0.3_eV_of_the_conduction_band_bottom_percent": {"O 2p": 4, "F 2p": 3, "C 2p": 1, "the rest": 92}, "shares_of_the_highest_filled_state_percent": {"O 2p": 62, "F 2p": 20, "Zn 3d": 15, "Ba 5d": 1, "the rest": 2}, "shares_of_the_lowest_empty_state_percent": {"O 2p": 4, "F 2p": 2, "the rest": 94}}, "structure": {"cell": {"a": 4.852, "c": 9.816}, "sites": [["Ba", "2b", 0, 0, 0], ["Zn", "2c", "1/3", "2/3", 0.25], ["C", "2d", "2/3", "1/3", 0.25], ["O", "6h", 0.3777, 0.1035, 0.25], ["F", "4f", "1/3", "2/3", 0.0457]], "relaxed_in": "r²SCAN", "starting_structure": "a measured one from the Crystallography Open Database"}, "ground_state": {"method": "r²SCAN", "program": "our DFT code", "energy_above_hull_meV_per_atom": 0, "magnetic_order": "none"}, "notes_on_the_results": {"notes": ["The highest energy at which Ba 5p holds most of the states is −9.78 eV, and the next band begins 1.05 eV above that.", "The rest of the states lies in shells that aren't named, such as most elements' outer s, or in no orbital, as between the atoms. At the conduction-band bottom it is so large that the named shells are a poor description. Most metals' empty p shells aren't projected on, so their neighbours' counts and shares take in part of that weight."]}, "run_times": {"this_property": ["Our DFT code, r²SCAN single point with density of states, 2 runs (16 atoms, 108 k-points, 1,014-point k-mesh for the density of states): 10 to 23 s each on 16 vCPUs.", "Of these, the runs added for the analysis of the shells used 2.7 vCPU-minutes.", "Of these, the runs added for the analysis of the band edges used 6.1 vCPU-minutes."]}}